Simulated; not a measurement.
{"formula": "Na2Mg2NiH6", "space_group": "Pnma", "property": "Bader charges", "method": {"name": "r²SCAN, with Bader's analysis of the density", "program": "our DFT code", "known_error": "In our tests on over 100 crystals, our DFT code's and VASP's mean charges of an element differed by 0.01 e in the median, and by about 0.3 e at most, in perchlorates, where our DFT code's match a calculation with all the electrons."}, "notes": ["Sites are numbered by element in the order of the structure's list, and are given only where an element's atoms differ by 0.05 e or more.", "A Bader charge is not an oxidation state: in a salt it's usually smaller, and in an alloy it also counts how the atoms share the space.", "Our own script averages the atoms' charges, and gives any maximum of the density on a bond between two like atoms of a non-metal or metalloid to those atoms.", "The remaining notes are on the crystal's structure and ground state.", "The gap in r²SCAN is typically 20 to 30% too narrow, by our tests."], "structure": {"cell": {"a": 11.311, "b": 8.36, "c": 5.345}, "sites": [["Na", "4c", 0.1063, 0.25, 0.0447], ["Na", "4c", 0.3287, 0.25, 0.5648], ["Mg", "8d", 0.1272, 0.5077, 0.5635], ["Ni", "4c", 0.4998, 0.25, 0.9443], ["H", "4c", 0.132, 0.25, 0.4731], ["H", "4c", 0.4088, 0.25, 0.1653], ["H", "8d", 0.0217, 0.6035, 0.2664], ["H", "8d", 0.2234, 0.4843, 0.8711]], "relaxed_in": "r²SCAN", "starting_structure": "a measured one from the Crystallography Open Database"}, "values": {"mean_charges_e": {"Na": 0.84, "Mg": 1.64, "Ni": -0.57, "H": -0.73}, "charges_of_unlike_sites_e": {"H1": -0.66, "H2": -0.68, "H3": -0.65, "H4": -0.87}, "mean_basin_volumes_Å3": {"Na": 9.8, "Mg": 6.2, "Ni": 18.4, "H": 12.7}}, "ground_state": {"method": "r²SCAN", "program": "our DFT code", "energy_above_hull_meV_per_atom": 0, "magnetic_order": "none"}, "run_times": {"this_property": ["Our DFT code, r²SCAN single point with Bader charges (44 atoms, 90 k-points): 21 s on 16 vCPUs (AMD EPYC)."]}}